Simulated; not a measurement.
{"step": "Ta(NH2)I3* → Ta(NH)I3* + H*", "face": "ε-TaN(10-11)", "about": "Part of a network of reactions for the thermal atomic layer deposition of TaN on itself. The slab was cut from the crystal at rev-vdW-DF2's lattice (a = 5.210, c = 2.913 Å), and is 9.2 Å thick, with its lowest 58% of atoms held and N outermost. In rev-vdW-DF2 it had the lowest surface energy of 12 endings with the film's own formula, of 4 low-index faces that aren't polar, each in its smallest cell. In rev-vdW-DF2's tests of this slab with Cl, CO and an adatom, a finer k-mesh than the energies' moved an energy of adsorption by up to 0.02 eV (0.7%), a wider cell (where the site was the same) by 0.006 eV (0.3%), and more held layers by 0.03 eV (1.1%), where the percentages are of those energies' mean size. Vibrations are taken on a rigid slab, so by the reduced mass the stretch of a bond to one of its N, other than H's, can be a quarter or more too low. The film is taken to be this form of the crystal, though it may grow in another, or be amorphous.", "method": "Plane-wave PAW DFT in our DFT code. rev-vdW-DF2 made the structures and vibrations, from starts that learned potentials proposed, and r²SCAN+rVV10, optB88-vdW and RPBE are single points on those structures. optB88-vdW is close kin to rev-vdW-DF2, so their agreement shows little, and RPBE has no dispersion, so it binds large fragments too weakly. A star marks what is adsorbed. Each fragment is alone in its cell on a clean face, where a film that grows is crowded and rough. Energies are electronic, with no zero-point energy unless they say so. The slab is Ta48N48, with its lowest 56 atoms held, in a cell of 1.12 nm² by 25 Å, with a dipole correction. Its k-mesh is 2×2 shifted for structures and 3×3 shifted for energies, which are extrapolated from a Gaussian smearing of 0.2 eV. Each energy had a search for lower electronic states. rev-vdW-DF2's also tested for a magnet, and the other methods have spin only where it found one. Wavenumbers are with the slab held still, so by the reduced mass the stretch of a bond to one of its atoms is too low, by up to about half where that atom is much the lighter. Reactants and products are each at their lowest found, and apart, from runs that aren't among those timed here. Atoms count as bonded within 1.22 times the sum of their covalent radii plus 0.1 Å, and hollows of different stacking aren't told apart.", "search": "The learned potential PET-MAD began 18 scans and 40 guesses with the bonds half made, and refined the lowest, which it also tried at 24 other places. Another learned potential climbed from 32 copies of the lowest tops. A second search began from a low pose of Ta(NH2)I3* that DFT had relaxed, and DFT also tried pulling that apart. DFT tried 3 of the lowest paths, and a lower one may exist. Moves between sites and conformers are taken to be faster than the step. One calculator jumped between all these structures, which is the likely cause of any warning on its trajectory's energy.", "known_errors": ["Against 15 barriers of small molecules on Ru, Rh, Ir and NiAl, derived from measurements (three are those of functionals that match molecular beams, one of them RPBE), the mean absolute error was 0.41 eV (46% of the mean size) in rev-vdW-DF2, 0.50 (55%) in r²SCAN+rVV10, 0.35 (39%) in optB88-vdW and 0.16 (18%) in RPBE. On average rev-vdW-DF2 put the 7 from the gas 0.56 eV (77%) too low, the 5 splittings on the surface 0.29 eV (31%) too low and the 3 recombinations 0.28 eV (22%) too high. In rev-vdW-DF2, 29 differences between them of over 0.2 eV (0.87 on average) were 58% off, and 86% had the right sign. So rev-vdW-DF2 missed our pass mark (0.2 eV and 25%, with differences under 50% off and 85% right in sign). RPBE met it. Trends between faces are barely tested. No measured case had a halogen, a precursor or a large ligand, or was on Mo or a silicide.", "In all 26 whole reactions that were checked against tabulated enthalpies (of metal halides, carbonyls and RuO₄), all four methods put the way from the gaseous precursor to the film too far uphill, by a mean 1.6 to 1.9 eV a molecule (47% to 57% of the mean size). Their spread doesn't show this error, and how it's shared among the steps is unknown.", "A random 162 steps were searched again on PET-MAD alone, about three times as hard and from another seed. In rev-vdW-DF2 its top was over 0.1 eV lower (about 14% of a typical barrier) in 24, and that much higher in 11. Only 10 of the lower ones were converged saddles that lead to the products, and those were at most 0.5 eV lower.", "As a test of the program alone, VASP made r²SCAN+rVV10 single points on the same structures for 1099 steps of smaller fragments without spin. Its barriers differed from our DFT code's by a mean 0.004 eV (0.6% of their mean size), and by at most 0.03."], "outcome": "In DFT a rough band between a minimum of the reactants and one of the products showed no saddle above both, so the top is the highest minimum on it.", "top_above_the_reactants_eV": {"rev-vdW-DF2": 0.69, "r²SCAN+rVV10": 0.73, "optB88-vdW": 0.78, "RPBE": 0.66, "range": "0.12 eV, 17% of their mean size (0.09 eV without RPBE)"}, "reaction_energy_eV": {"rev-vdW-DF2": -0.04, "r²SCAN+rVV10": 0.0, "optB88-vdW": -0.1, "RPBE": -0.39, "range": "0.39 eV, 294% of their mean size (0.10 eV without RPBE)", "signs": "too near zero to tell"}, "rates": {"about": "By transition-state theory, at kT/h over the highest in free energy of the top and the two sides, with no tunnelling, diffusion or count of equivalent paths. Where two fragments meet, a constant is per site, and is to be multiplied by both coverages. The adsorbate's atoms vibrate harmonically on a rigid slab, with imaginary modes and those under 50 cm⁻¹ raised to that, which understates the entropy of what is loosely bound.", "°C": [200, 300, 400], "forward": {"rev-vdW-DF2_zero_point_change_to_the_top_eV": -0.11, "rev-vdW-DF2_prefactor_over_the_top_at_300_°C_per_s": "2.0e+13", "log10_rate_constant_per_s": {"rev-vdW-DF2": [7.0, 8.2, 9.0], "r²SCAN+rVV10": [6.6, 7.8, 8.7], "optB88-vdW": [6.1, 7.4, 8.3], "RPBE": [7.3, 8.4, 9.2], "range": [1.2, 1.0, 0.9], "range_without_RPBE": [0.9, 0.8, 0.7]}}, "backward": {"rev-vdW-DF2_zero_point_change_to_the_top_eV": 0.02, "rev-vdW-DF2_prefactor_over_the_top_at_300_°C_per_s": "1.1e+13", "log10_rate_constant_per_s": {"rev-vdW-DF2": [4.9, 6.4, 7.5], "r²SCAN+rVV10": [4.9, 6.4, 7.5], "optB88-vdW": [3.4, 5.1, 6.4], "RPBE": [1.5, 3.6, 5.1], "range": [3.4, 2.8, 2.4], "range_without_RPBE": [1.5, 1.3, 1.1]}}}, "in_rev-vdW-DF2": {"apart": {"Ta(NH2)I3*": "Ta to 2 N and 4 Ta; I to 2 Ta; I to 1 Ta (×2); N to 1 Ta", "Ta(NH)I3*": "Ta to 1 N and 2 Ta; I to 2 Ta; N to 1 Ta", "H*": "H to 2 Ta"}, "along_the_path": {"before": {"eV_against_the_top_on_the_structures_mesh": 0.0, "parting_N5–H7_Å": 1.14, "bonded": "Ta to 2 N and 4 Ta; I to 1 Ta; I to 2 Ta; N to 2 Ta; H to 1 Ta"}, "top": {"eV_against_the_top_on_the_structures_mesh": 0.0, "parting_N5–H7_Å": 1.14, "bonded": "Ta to 2 N and 4 Ta; I to 1 Ta; I to 2 Ta; N to 2 Ta; H to 1 Ta"}, "after": {"eV_against_the_top_on_the_structures_mesh": -2.19, "parting_N5–H7_Å": 2.39, "bonded": "Ta to 2 N and 4 Ta; I to 2 Ta (×2); N to 2 Ta; H to 2 Ta"}}, "at_the_top": {"bonds_to_the_slab_Å": {"Ta1–N(s)": [2.01, 2.14], "Ta1–Ta(s)": [2.76, 3.25, 3.28, 3.29], "I2–Ta(s)": [2.85], "I4–Ta(s)": [2.96, 3.48], "N5–Ta(s)": [2.3, 2.36], "H7–Ta(s)": [2.04]}, "own_bonds_Å": {"Ta1–I2": 3.05, "Ta1–I3": 2.8, "Ta1–I4": 2.98, "Ta1–N5": 2.2, "N5–H6": 1.03, "N5–H7": 1.14}, "bader_charge_e": -0.52, "bader_charges_e": {"Ta1": 1.75, "I2": -0.48, "I3": -0.53, "I4": -0.49, "N5": -1.35, "H6": 0.41, "H7": 0.19}, "work_function_eV": {"clean": 4.28, "with_it": 4.75}, "d_band_centre_of_the_bonded_atoms_when_clean_eV": 0.92, "largest_move_of_a_slab_atom_Å": 0.27, "wavenumbers_cm-1": "21 28 37 44 57 69 77 105 108 125 149 186 217 356 412 607 689 896 1498 1742 3240", "structure_Å": "Ta1 0.00 0.00 1.09; I2 -2.72 1.11 1.92; I3 -0.06 -0.93 3.73; I4 1.75 2.29 1.84; N5 1.63 -1.48 0.92; H6 1.61 -1.86 1.88; H7 2.71 -1.71 0.66; Ta(s) -1.34 0.01 -1.33; Ta(s) 0.55 2.59 -0.85; Ta(s) 0.59 -2.63 -0.79; N(s) 0.72 0.54 -0.85; Ta(s) 2.83 -0.03 -0.50; N(s) -1.01 -1.50 0.21; Ta(s) -2.53 2.61 -0.50"}}, "notes": ["Another path has a saddle in rev-vdW-DF2, at +0.32 eV from this top.", "Past the top further bonds part, to give Ta(NH)I2* + H* + I*, so the path doesn't end at the equation's products, and any backward rate follows only from detailed balance."], "doubts": ["Some of these results are doubtful; see the notes after them."], "notes_on_the_results": {"doubts": ["Ta(NH)I3* has a pose 1.19 eV lower in rev-vdW-DF2 that counts as broken, though its Ta–I distance is only 3.69 Å, so its energy depends on where a bond is taken to end."]}, "run_times": ["a search for a fragment's poses with the learned potential PET-MAD (103 atoms): 1,172 s on 16 vCPUs (Intel Xeon).", "a search for a step's saddles with the learned potential PET-MAD, 2 runs (103 atoms): 1,007 to 1,442 s each on 16 vCPUs (Intel Xeon).", "rev-vdW-DF2 search for a saddle and its ends in our DFT code, with the learned potential PET-MAD choosing the steps, 3 runs (103 atoms): 3,374 to 13,688 s each on 16 vCPUs (AMD EPYC, Intel Xeon).", "rev-vdW-DF2 relaxation of a slab in our DFT code (96 atoms): 72 s on 16 vCPUs (AMD EPYC).", "rev-vdW-DF2 single point on a slab in our DFT code, with a search for lower electronic states, 3 runs (96 to 103 atoms): 51 to 1,028 s each on 16 vCPUs (AMD EPYC, Intel Xeon).", "r²SCAN+rVV10 single point on a slab in our DFT code, with a search for lower electronic states, 2 runs (96 to 103 atoms): 243 to 514 s each on 16 vCPUs (AMD EPYC, Intel Xeon).", "optB88-vdW single point on a slab in our DFT code, with a search for lower electronic states, 2 runs (96 to 103 atoms): 78 to 119 s each on 16 vCPUs (AMD EPYC).", "RPBE single point on a slab in our DFT code, with a search for lower electronic states, 2 runs (96 to 103 atoms): 124 to 153 s each on 16 vCPUs (AMD EPYC, Intel Xeon).", "searches for saddles and their ends with a learned potential, and not DFT (103 atoms): 26 s on one shared H100.", "rev-vdW-DF2 force constants of an adsorbate by finite differences in our DFT code, 2 runs (103 atoms): 607 to 623 s each on 16 vCPUs (AMD EPYC, Intel Xeon)."]}